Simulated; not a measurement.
{"formula": "MgVIr2", "space_group": "P4/mmm", "property": "magnetocrystalline anisotropy and orbital moments", "method": {"name": "r²SCAN with spin–orbit coupling, in the projected form, by second variation, summed by tetrahedra", "program": "dft", "known_error": "On 20 ferromagnetic metals in our tests, given their measured structures and orders, it had the measured easy direction for 16 and the anisotropy constant within a factor of two for 10, but another order can reverse its sign. r²SCAN has no unique form for spins that can tilt. On 60 random magnets with small cells, in the DFT code but with smearing, older PAW data and coarser k-meshes, the spin–orbit part in its multicollinear form, which we trust less, differed from the projected form's by a median of 21%, and had the other sign for 6. In the projected form, second variation came within 10% of self-consistent runs for 56 of the 58 of those that had both."}, "notes": ["With so heavy an element, second variation can be a third off a self-consistent result.", "The anisotropy is for 0 K, and includes the dipolar energy. We haven't tested the orbital moments against measurements.", "The remaining notes are on the crystal's structure and ground state.", "r²SCAN can give a metal moments that are too large, or that the real one lacks, and can choose the wrong order."], "caution": "The crystal's structure or ground state is in some doubt; see the notes after the results.", "structure": {"cell": {"a": 2.892, "c": 6.887}, "sites": [["Mg", "1a", 0, 0, 0], ["V", "1b", 0, 0, 0.5], ["Ir", "2h", 0.5, 0.5, 0.2702]], "relaxed_in": "r²SCAN", "starting_structure": "a calculated one from the Alexandria database"}, "values": {"anisotropy_constant_MJ_per_m3": 1.04, "anisotropy_energy_meV_per_magnetic_atom": 0.37, "easy_axis": "c", "direction_is_clear_of_the_k_point_error": true, "spin_magnetisation_T": 0.12, "orbital_moments_μB": {"spins along c": {"V": 0.065, "Ir": 0.006}, "spins along a": {"V": 0.02, "Ir": 0.014}}}, "ground_state": {"method": "r²SCAN", "program": "dft", "energy_above_hull_meV_per_atom": 8, "magnetic_order": "ferromagnetic", "kind_of_order_is_decided_in_this_method": false}, "notes_on_the_results": {"notes": ["Spin–orbit coupling is added to the collinear state by second variation. In r²SCAN the spin moments within atomic spheres are V 0.57 μB.", "The easy axis is c. Spins at right angles to it, along a, cost 0.373 meV per magnetic atom more, so K = 1.04 MJ/m³, to within about 0.09 from the k-points and how they are summed.", "In meV per magnetic atom, the energy along a less that along c is made of +0.362 from spin–orbit coupling in second variation with smearing, +0.015 from removing the smearing and −0.004 from the dipolar fields between the atoms (without a sample's shape). Half the change in each element's spin–orbit energy is Mg +0.000, V −0.038, Ir +0.485. That splits what two elements cause together equally between them, and would add up to the first part if second order were exact.", "Orbital moments are means over a site's atoms, projected on orthogonalised (Löwdin) atomic orbitals, in second variation, and positive where parallel to the atom's spin.", "The anisotropy field 2|K|/M would be 21.9 T and the hardness 9.57, but no field, magnetic hardness or energy product is given as a value where μ₀M is under 0.2 T.", "The dipolar part is summed over the spin density of the run without spin–orbit coupling. It leaves out each atom's field on itself, taking an atom to be all the points that lie nearest to it.", "In its projected form, r²SCAN sees the spin density only along the direction that is being tested, so a tilt of the spins away from that direction has no exchange field.", "The finest k-mesh has 27,378 points. The directions' energies are summed on it by tetrahedra, which have no smearing but converge more slowly with the k-mesh. The density, the spin and orbital moments and the elements' shares have a Gaussian smearing of 0.1 eV. The PAW data and the cutoff, of 627 eV, are the defaults of the DFT code.", "The remaining notes are on the crystal's structure and ground state.", "Learned potentials relaxed some other structures of this formula and put them higher, and DFT didn't calculate them, so one may still be lower.", "The magnetic order is undecided, since the lowest states are too close to rank with confidence."]}, "run_times": {"this_property": ["r²SCAN single point (4 atoms, 1,014 k-points, spin-polarised): 18 s on 4 vCPUs (Intel Xeon).", "NumPy and SciPy, dipolar sum over the spin density: 2 s on 4 vCPUs (Intel Xeon).", "r²SCAN single point with force-theorem magnetic anisotropy, continued from the converged state, 2 runs (4 atoms, 1,014 k-points, spin-polarised): 2.4 min (8,112-point k-mesh for the non-self-consistent bands) and 4.7 min (27,378-point k-mesh for the non-self-consistent bands) on 4 vCPUs (Intel Xeon).", "Together these used 30 vCPU-minutes."]}}